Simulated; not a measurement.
{"formula": "Zr2Pd4Pt", "space_group": "C2/m", "property": "Bader charges", "method": {"name": "r²SCAN, with Bader's analysis of the density", "program": "our DFT code", "known_error": "In our tests on over 100 crystals, our DFT code's and VASP's mean charges of an element differed by 0.01 e in the median, and by about 0.3 e at most, in perchlorates, where our DFT code's match a calculation with all the electrons."}, "notes": ["Sites are numbered by element in the order of the structure's list, and are given only where an element's atoms differ by 0.05 e or more.", "A Bader charge is not an oxidation state: in a salt it's usually smaller, and in an alloy it also counts how the atoms share the space.", "Our own script averages the atoms' charges, and gives any maximum of the density on a bond between two like atoms of a non-metal or metalloid to those atoms.", "Electrons between the atoms, as in an electride, count as an atom's unless the density has a maximum there.", "The values leave out spin–orbit coupling."], "values": {"mean_charges_e": {"Zr": 1.76, "Pd": -0.65, "Pt": -0.92}, "charges_of_unlike_sites_e": {"Pd1": -0.77, "Pd2": -0.53}, "mean_basin_volumes_Å3": {"Zr": 12.8, "Pd": 17.7, "Pt": 19.3}}, "structure": {"cell": {"a": 9.207, "b": 3.902, "c": 6.487, "beta": 96.42}, "sites": [["Zr", "4i", 0.4218, 0, 0.2686], ["Pd", "4i", 0.1373, 0, 0.4235], ["Pd", "4i", 0.2861, 0, 0.8583], ["Pt", "2a", 0, 0, 0]], "relaxed_in": "r²SCAN", "starting_structure": "a calculated one from the Alexandria database"}, "ground_state": {"method": "r²SCAN", "program": "our DFT code", "energy_above_hull_meV_per_atom": 86, "magnetic_order": "none"}, "run_times": {"this_property": ["Our DFT code, r²SCAN single point with Bader charges (7 atoms, 784 k-points): 15 s on 16 vCPUs (AMD EPYC)."]}}